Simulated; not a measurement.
{"formula": "Cd2UO5", "space_group": "C2/c", "property": "surface energy and band edges", "of": {"face": "(1 0 0)", "termination": "O, with Cd at 0.17 Å beneath it as cut"}, "method": {"name": "r²SCAN on a slab, with HSE06 for the band edges that are marked so", "program": "dft", "known_error": "In our tests on ten faces, ionisation energies were on average 0.4 eV off in HSE06 and 0.8 in r²SCAN, and up to 1.1 and 1.7 too low (MgO), and seven faces' affinities 0.3 and 0.4 eV off on average, and up to 0.9 and 1.2; the surface energy is untested."}, "notes": ["The band edges are the crystal's own, and leave out the face's states in the gap.", "The cut breaks 9.3 Cd–O (2.16 Å) bonds per nm², for the two new faces together.", "The slab is bare and stoichiometric. A learned potential (PET-OMat) chose its cut and starting positions, from which r²SCAN relaxed it, with its middle held. A reconstruction may have been missed.", "The remaining notes are on the crystal's structure and ground state.", "Where empty 5f levels set the gap, that in r²SCAN can be far narrower than a hybrid functional's, and we haven't tested it against measurement.", "With spin–orbit coupling a gap in r²SCAN is usually too narrow, so it needn't be nearer the real one than the gap without."], "structure": {"cell": {"a": 11.642, "b": 5.368, "c": 8.045, "beta": 111.25}, "sites": [["Cd", "8f", 0.1503, 0.4813, 0.2776], ["U", "4a", 0, 0, 0], ["O", "4e", 0, 0.1943, 0.25], ["O", "8f", 0.0906, 0.2954, 0.9681], ["O", "8f", 0.1656, 0.1723, 0.6377]], "relaxed_in": "r²SCAN", "starting_structure": "a calculated one from the Materials Project", "slab": {"atoms": 48, "thickness_A": 16.3, "surface_cell": {"a": 5.37, "b": 8.04, "gamma": 90.0}}}, "values": {"surface_energy_J_per_m2": 0.72, "ionisation_energy_eV": 6.54, "electron_affinity_eV": 4.28, "ionisation_energy_hse06_eV": 7.25, "electron_affinity_hse06_eV": 3.34, "gap_at_face_eV": 2.06, "filled_surface_states_above_valence_top_eV": 0.2, "tensile_surface_stress_averaged_over_directions_N_per_m": -0.6, "outer_atoms_move_out_from_slab_middle_A": {"O": -0.07}}, "ground_state": {"method": "r²SCAN", "program": "dft", "energy_above_hull_meV_per_atom": 22, "magnetic_order": "none"}, "notes_on_the_results": {"notes": ["The band edges in HSE06 rest on its gap for the crystal, of 3.91 eV. Spin–orbit coupling, which is left out, may narrow this gap, as it does those of UO₃'s forms by 0.4 to 1.0 eV (Wei et al., 2025). Without it, HSE06's gaps for four of those are 0.3 to 1.3 eV wider than the measured ones.", "The values leave out spin–orbit coupling, which takes the crystal's gap from 2.26 to 1.98 eV, and can move both band edges."]}, "run_times": {"this_property": ["The learned potential PET-OMat, first guess at the structure, which DFT may not use (16 atoms): 12 s on 4 vCPUs (Intel Xeon).", "The learned potential PET-OMat, screening and relaxations of candidate slabs, 4 runs (at most 128 atoms): from 65 s (1 face) to 10 min (14 faces) on 16 vCPUs, summing to 15 min.", "r²SCAN relaxation in a fixed cell, 2 runs (6 k-points, cell with vacuum): 98 s (48 atoms, 6 steps) and 1.9 min (32 atoms, 5 steps) on 4 vCPUs (Intel Xeon).", "r²SCAN relaxation in a fixed cell, 3 runs (6 k-points, cell with vacuum): from 21 s (48 atoms, 6 steps) to 95 s (80 atoms, 11 steps) on 16 vCPUs (AMD EPYC), summing to 2.9 min.", "r²SCAN single point, 6 runs: from 14 s (16 atoms, 60 k-points) to 1.9 min (48 atoms, 12 k-points, cell with vacuum) on 4 vCPUs, summing to 3.9 min.", "r²SCAN single point, 3 runs (cell with vacuum): from 18 s (48 atoms, 12 k-points) to 52 s (80 atoms, 12 k-points) on 16 vCPUs (AMD EPYC), summing to 1.7 min.", "r²SCAN single point with band energies, 2 runs (12 k-points, cell with vacuum): 37 s (48 atoms, bands at 22 k-points) and 78 s (80 atoms, bands at 20 k-points) on 16 vCPUs (AMD EPYC).", "r²SCAN single point with band energies, 2 runs (16 atoms, bands at 1 k-point): 10 s (45 k-points) and 10 s (30 k-points) on 4 vCPUs (AMD EPYC).", "HSE06 single point with band energies (16 atoms, 45 k-points, bands at 1 k-point): 1.7 min on 16 vCPUs (AMD EPYC).", "HSE06 single point (32 atoms, 6 k-points, cell with vacuum): 3.6 min on 16 vCPUs (AMD EPYC).", "Together these used 7.7 vCPU-hours.", "These runs were for 3 cuts of its faces together."]}}